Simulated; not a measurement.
{"formula": "Ba2PmUO6", "space_group": "Fm-3m", "property": "band gap", "method": {"name": "HSE06, without phonons or spin–orbit coupling", "program": "our DFT code", "known_error": "We have no test on such magnets, and in our tests on four magnetic dioxides of actinides HSE06 missed the measured gap by 0.3 eV on average."}, "notes": ["Whether the gap is direct is judged in the zone of the magnetic cell, which is twice as large as the crystal's primitive cell and folds its bands.", "Real 4f levels can lie within the gap, and absorb light below it.", "Spin–orbit coupling, which is left out, splits a partly filled f shell, and may change this gap markedly.", "The remaining notes are on the crystal's structure and ground state.", "Pm is calculated as trivalent, with its 4f electrons held in the core, so their moment and levels are left out. Its PAW file is pslibrary's, regenerated with an added f projector that was set by agreement with VASP.", "The ground state's moments on uranium are the spins alone, without the orbital moments that spin–orbit coupling brings. The real moments on uranium, and their order, may be quite different, or they may vanish.", "The ground state's band edges weren't searched for again with spin–orbit coupling, so its gap with that may be too wide. VASP's runs for spin–orbit coupling didn't start from the ground state's filling of the orbitals, and with a U they may have ended in others.", "The ground state's values with spin–orbit coupling are our DFT code's without it, plus the changes that VASP finds in r²SCAN+U, since our DFT code can't add it with our PAW files that hold 4f electrons in the core.", "r²SCAN+U can choose the wrong magnetic order, or give one to a crystal that really has none."], "structure": {"cell": {"a": 8.891}, "sites": [["Ba", "8c", 0.25, 0.25, 0.25], ["Pm", "4a", 0, 0, 0], ["U", "4b", 0.5, 0.5, 0.5], ["O", "24e", 0.259, 0, 0]], "relaxed_in": "r²SCAN+U (U = 1 eV on uranium)", "starting_structure": "a calculated one from the Alexandria database"}, "values": {"band_gap_eV": 3.98, "gap_type": "direct", "least_direct_gap_eV": 3.98, "band_gap_with_spin_orbit_eV": null, "sizes_of_the_largest_moments_within_atomic_spheres_μB": {"U": 0.87}}, "ground_state": {"method": "r²SCAN+U", "program": "our DFT code", "energy_above_hull_meV_per_atom": 0, "band_gap_eV": 2.81, "band_gap_with_spin_orbit_eV": 2.55, "magnetic_order_without_4f_moments": "antiferromagnetic"}, "notes_on_the_results": {"notes": ["HSE06 with spin–orbit coupling isn't set up here for magnets. The change that the coupling makes in VASP's r²SCAN+U would leave a gap of 3.72 eV, but what it does to this partly filled shell there needn't hold in HSE06."]}, "run_times": {"this_property": ["Our DFT code, HSE06 single point with band energies, 2 runs (20 atoms, 25 k-points, bands at 4 k-points, spin-polarised): 4.4 to 4.8 min each on 16 vCPUs (Intel Xeon).", "Our DFT code, PBEsol+U single point, 2 runs (20 atoms, 16 k-points, spin-polarised): 15 to 22 s each on 4 vCPUs (Intel Xeon).", "Our DFT code, PBEsol+U search for the lowest filling of the orbitals (20 atoms, 16 k-points, spin-polarised, light settings): 58 s on 4 vCPUs (Intel Xeon).", "Together these used 2.6 vCPU-hours."]}}